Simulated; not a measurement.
{"formula": "MnIn2Cr2S6", "space_group": "C2/m", "property": "band gap", "method": {"name": "HSE06, without phonons or spin–orbit coupling", "program": "dft", "known_error": "In our tests HSE06 left no gap in two magnets that are measured to have one of about 1 eV or more."}, "notes": ["The calculation keeps the crystal's symmetry, so it could miss a gap that needs orbitals or charges to order, or atoms to pair.", "The remaining notes are on the crystal's structure and ground state.", "Without a U, r²SCAN can turn an insulating sulfide or selenide with moments into a metal, as r²SCAN did GaV₄S₈ in our tests, though most such metals had no gap in HSE06 either.", "r²SCAN can give a metal moments that are too large, or that the real one lacks, and can choose the wrong order."], "caution": "The crystal's structure or ground state is in some doubt; see the notes after the results.", "values": {"band_gap_eV": 0.0}, "structure": {"cell": {"a": 6.303, "b": 10.902, "c": 6.582, "beta": 108.51}, "sites": [["Mn", "2a", 0, 0, 0], ["In", "4h", 0, 0.1669, 0.5], ["Cr", "4g", 0, 0.3343, 0], ["S", "4i", 0.2627, 0, 0.7805], ["S", "8j", 0.2384, 0.1754, 0.2192]], "relaxed_in": "r²SCAN", "starting_structure": "a calculated one from the Alexandria database"}, "ground_state": {"method": "r²SCAN", "program": "dft", "energy_above_hull_meV_per_atom": 120, "band_gap_eV": 0.0, "magnetic_order": "antiferromagnetic"}, "notes_on_the_results": {"notes": ["The valence and conduction bands overlap, by at least 0.35 eV.", "The remaining notes are on the crystal's structure and ground state.", "In its magnetic order, a distortion strains the crystal by up to 0.2% and shifts atoms by up to 0.02 Å, which is averaged out in the structure that is given."]}, "run_times": {"this_property": ["HSE06 single point with band energies, 2 runs (22 atoms, 32 k-points, bands at 11 k-points, spin-polarised): 83 to 92 s each on 32 vCPUs (AMD EPYC).", "PBEsol+U single point, 2 runs (22 atoms, 8 k-points, spin-polarised): 15 to 16 s each on 4 vCPUs (AMD EPYC).", "PBEsol+U search for the lowest filling of the orbitals (22 atoms, 8 k-points, spin-polarised, light settings): 21 s on 4 vCPUs (AMD EPYC).", "Together these used 97 vCPU-minutes."]}}